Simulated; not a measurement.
{"formula": "BaSrIn6", "space_group": "Pmm2", "property": "orbital make-up of the electronic states", "method": {"name": "r²SCAN, with Löwdin's projections of the states", "program": "our DFT code", "known_error": "In our tests on 61 crystals, our DFT code and VASP agreed within 0.05 eV on a centre and 1 point on a share nine times in ten, but another choice of orbitals often changes a share by 10 to 60% of itself, and typically moves a centre by 0.1 eV, or by 0.3 for an early metal's d and 0.7 for a metal's p."}, "notes": ["Our DFT code projects the states on free atoms' orbitals, made orthogonal by Löwdin's method, and our own script averages over energy, so counts and shares are approximate.", "A shell's centre is the mean energy of the middle 80% of its filled states, over all its element's atoms, and its marks are the means around their 10% and 90% points. Its count includes its share of the bonds, so a formally empty shell has one too.", "Energies are from the Fermi level, and states are counted down to −17 eV. A shell may have gaps between its marks, so its centre is a mean and needn't be a level. Weight in a distant band can pull a mark far out, and the centre too.", "Densities of states are of both spins, and are converged to about 5%, except beside narrow peaks and in dips. Those at the Fermi level are averaged over about 0.1 eV, so beside a steep edge they take in its tail.", "The rest of the states lies in shells that aren't named, such as most elements' outer s, or in no orbital, as between the atoms. Most metals' empty p shells aren't projected on, so their neighbours' counts and shares take in part of that weight.", "The empty d shells of Ba and Sr are projected on for the shares, and not for the counts.", "The d shells of Ba and Sr are wide enough to take in part of the neighbours' states, so their weight at the Fermi level can be too high.", "These states are calculated without spin–orbit coupling, which would split Ba 5p and In 5p."], "values": {"filled_shells": {"Ba 5p": {"electrons_per_atom": 5.9, "centre_eV": -13.97, "lower_mark_eV": -14.1, "upper_mark_eV": -13.6}, "In 5s": {"electrons_per_atom": 1.3, "centre_eV": -5.13, "lower_mark_eV": -8.3, "upper_mark_eV": -1.6}, "In 5p": {"electrons_per_atom": 2.2, "centre_eV": -2.72, "lower_mark_eV": -7.1, "upper_mark_eV": -0.6}}, "states_at_the_fermi_level_per_eV_per_atom": 0.37, "mean_states_per_eV_per_atom_in_ranges_from_the_fermi_level": {"−1.5 to 0 eV": 0.49, "−0.3 to 0 eV": 0.37, "0 to 0.3 eV": 0.39, "0 to 1.5 eV": 0.46}, "shares_at_the_fermi_level_percent": {"In 5p": 57, "Ba 5d": 14, "In 5s": 14, "Sr 4d": 11, "the rest": 4}, "states_at_the_fermi_level_per_eV_per_atom_of_its_element": {"Ba 5d": 0.41, "Sr 4d": 0.32, "In 5s": 0.067, "In 5p": 0.28}}, "structure": {"cell": {"a": 4.911, "b": 6.72, "c": 7.374}, "sites": [["Ba", "1a", 0, 0, 0], ["Sr", "1d", 0.5, 0.5, 0.1805], ["In", "1b", 0, 0.5, 0.8288], ["In", "1c", 0.5, 0, 0.3511], ["In", "2g", 0, 0.268, 0.4566], ["In", "2h", 0.5, 0.2362, 0.7219]], "relaxed_in": "r²SCAN", "starting_structure": "a calculated one from the Alexandria database"}, "ground_state": {"method": "r²SCAN", "program": "our DFT code", "energy_above_hull_meV_per_atom": 96, "magnetic_order": "none"}, "notes_on_the_results": {"notes": ["Within 1.5 eV of the Fermi level the density of states, per eV and atom and averaged over about 0.1 eV, is highest (0.76) at the upper end of that range. Within 1.5 eV of the Fermi level it is lowest (0.29) at +0.65 eV."]}, "run_times": {"this_property": ["Our DFT code, r²SCAN single point with density of states, 2 runs (8 atoms, 210 k-points, 1,260-point k-mesh for the density of states): 48 to 55 s each on 16 vCPUs.", "Of these, the runs added for the analysis of the shells (methods run: r²SCAN) used 13 vCPU-minutes.", "Of these, the runs added for the analysis of the Fermi level (methods run: r²SCAN) used 15 vCPU-minutes.", "A calculation may also rest on runs that weren't added for it."]}}